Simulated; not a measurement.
{"formula": "Ca3AlAs3", "space_group": "Cmce", "property": "orbital make-up of the electronic states", "method": {"name": "r²SCAN+rVV10, with Löwdin's projections of the states", "program": "our DFT code", "known_error": "In our tests on 61 crystals, our DFT code and VASP agreed within 0.05 eV on a centre and 1 point on a share nine times in ten, but another choice of orbitals often changes a share by 10 to 60% of itself, and typically moves a centre by 0.1 eV, or by 0.3 for an early metal's d and 0.7 for a metal's p."}, "notes": ["Our DFT code projects the states on free atoms' orbitals, made orthogonal by Löwdin's method, and our own script averages over energy, so counts and shares are approximate.", "A shell's centre is the mean energy of the middle 80% of its filled states, over all its element's atoms, and its marks are the means around their 10% and 90% points. Its count includes its share of the bonds, so a formally empty shell has one too.", "Energies are from the valence-band top, and states are counted down to −17 eV. A shell may have gaps between its marks, so its centre is a mean and needn't be a level. Weight in a distant band can pull a mark far out, and the centre too.", "The shares of the highest filled and the lowest empty state are means over any states that are degenerate with them. Those within 0.3 eV can differ, since a flatter band nearby can outweigh that state.", "The rest of the states lies in shells that aren't named, such as most elements' outer s, or in no orbital, as between the atoms. Most metals' empty p shells aren't projected on, so their neighbours' counts and shares take in part of that weight.", "The empty d shell of Ca is projected on for the shares, and not for the counts.", "The d shell of Ca is wide enough to take in part of the neighbours' states, so its weight in the filled states can be too high.", "The remaining notes are on the crystal's structure and ground state.", "The gap in r²SCAN+rVV10 is typically 20 to 30% too narrow, by our tests."], "caution": "The crystal's structure or ground state is in some doubt; see the notes after the results.", "structure": {"cell": {"a": 18.314, "b": 6.319, "c": 12.086}, "sites": [["Ca", "8f", 0, 0.1757, 0.1501], ["Ca", "16g", 0.1781, 0.1866, 0.8684], ["Al", "8d", 0.4138, 0, 0], ["As", "8f", 0, 0.2193, 0.3925], ["As", "16g", 0.1606, 0.2166, 0.6228]], "relaxed_in": "r²SCAN+rVV10", "starting_structure": "a guess, made by putting other elements into another crystal's structure, and relaxing or resizing it with learned potentials"}, "values": {"filled_shells": {"Al 3p": {"electrons_per_atom": 2.0, "centre_eV": null, "lower_mark_eV": null, "upper_mark_eV": -1.8}, "As 4s": {"electrons_per_atom": 1.6, "centre_eV": -9.9, "lower_mark_eV": -10.9, "upper_mark_eV": -6.7}, "As 4p": {"electrons_per_atom": 4.6, "centre_eV": -1.62, "lower_mark_eV": -3.8, "upper_mark_eV": -0.4}}, "shares_within_0.3_eV_of_the_valence_band_top_percent": {"As 4p": 84, "Ca 3d": 12, "Al 3p": 1, "the rest": 3}, "shares_within_0.3_eV_of_the_conduction_band_bottom_percent": {"Ca 3d": 72, "As 4p": 9, "Al 3p": 2, "As 4s": 1, "the rest": 16}, "shares_of_the_highest_filled_state_percent": {"As 4p": 86, "Ca 3d": 8, "Al 3p": 1, "As 4s": 1, "the rest": 4}, "shares_of_the_lowest_empty_state_percent": {"Ca 3d": 73, "As 4p": 9, "As 4s": 1, "the rest": 17}}, "ground_state": {"method": "r²SCAN+rVV10", "program": "our DFT code", "energy_above_hull_meV_per_atom": 27, "magnetic_order": "none"}, "notes_on_the_results": {"notes": ["Part of Al 3p lies far down, among the s bands, which pull its lower mark down to −10.2 eV, and can pull its centre too, which comes out at −5.04 eV, so neither is given as a value.", "The remaining notes are on the crystal's structure and ground state.", "The crystal lies 27 meV per atom above another structure of this formula, one from the Materials Project in space group Pnma."]}, "run_times": {"this_property": ["Our DFT code, r²SCAN+rVV10 single point with density of states, 2 runs (28 atoms, 75 k-points, 500-point k-mesh for the density of states): 2.4 min each on 16 vCPUs (AMD EPYC).", "Of these, the runs added for the analysis of the shells (methods run: r²SCAN+rVV10) used 38 vCPU-minutes.", "Of these, the runs added for the analysis of the band edges (methods run: r²SCAN+rVV10) used 39 vCPU-minutes.", "A calculation may also rest on runs that weren't added for it."]}}